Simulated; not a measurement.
{"formula": "Na2SrGdF8", "space_group": "I-4m2", "property": "plasma frequency and Fermi velocity", "method": {"name": "r²SCAN", "program": "The DFT code and BoltzTraP2 26.3.1", "known_error": "In our tests on 28 metals, its plasma frequencies missed the measured ones by 13% in the median and were mostly too high, most of all in the magnets Fe and FeSn, at 1.7 and 2.6 times the measured."}, "notes": ["BoltzTraP2 interpolated the bands from 301 irreducible k-points. The sums over the Fermi surface are at 300 K, without spin–orbit coupling. The plasma frequency is Drude's, unscreened. All electrons are taken to have one mean free path λ, which isn't calculated. Correlations that make electrons heavier are left out.", "These are the figures of the magnetic order that is given, and can change much with that order.", "The remaining notes are on the crystal's structure and ground state.", "Without a U, r²SCAN can turn an insulating oxide or halide with moments into a metal.", "r²SCAN can choose the wrong magnetic order in a metal."], "caution": "The crystal's structure or ground state is in some doubt; see the notes after the results.", "values": {"plasma_frequency_eV": 1.07, "rms_fermi_velocity_1e5_m_per_s": 0.99, "resistivity_times_mean_free_path_1e-16_ohm_m2": 46.9, "lowest_plasma_frequency_eV": 0.56, "highest_plasma_frequency_eV": 1.24, "resistivity_times_mean_free_path_along_best_axis_1e-16_ohm_m2": 35.7, "resistivity_times_mean_free_path_along_worst_axis_1e-16_ohm_m2": 127, "spin_polarisation_of_current_percent": 100}, "structure": {"cell": {"a": 5.504, "c": 11.239}, "sites": [["Na", "2a", 0, 0, 0], ["Na", "2c", 0, 0.5, 0.25], ["Sr", "2b", 0, 0, 0.5], ["Gd", "2d", 0, 0.5, 0.75], ["F", "16j", 0.2365, 0.2584, 0.8684]], "relaxed_in": "r²SCAN", "starting_structure": "a calculated one from the Alexandria database"}, "ground_state": {"method": "r²SCAN", "program": "dft", "energy_above_hull_meV_per_atom": 67, "magnetic_order": "ferromagnetic", "kind_of_order_is_decided_in_this_method": false}, "notes_on_the_results": {"notes": ["The plasma frequency is 1.24 eV in the ab plane and 0.56 along c, with a root mean square of 1.07.", "The resistivity times λ is 35.7 × 10⁻¹⁶ Ω m² in the ab plane and 127 along c, with a harmonic mean of 46.9.", "The mean plasma frequency is 1.07 eV for the majority spin and 0.02 eV for the minority spin, which add in squares. In these sums the two spins have 0.63 and 0.00 states per eV and atom. With one relaxation time, the current's spin polarisation is 100%, in favour of the majority spin.", "The remaining notes are on the crystal's structure and ground state.", "The magnetic order is undecided, since the lowest states are too close to rank with confidence.", "The ground state's Fermi level lies about 0.3 eV below a gap of about 5.3 eV, with 1 hole between them for every 12 atoms."]}, "run_times": {"this_property": ["r²SCAN single point with band energies, 5 runs (12 atoms, 1,024 k-points, spin-polarised): from 37 s (bands at 50 k-points) to 97 s (bands at 320 k-points) on 16 vCPUs (Intel Xeon), summing to 5.7 min.", "BoltzTraP2, band interpolation and Boltzmann transport, 3 runs (12 atoms, 15 bands): from 7 s (50 irreducible k-points) to 9 s (301 irreducible k-points) on 4 vCPUs (AMD EPYC), summing to 24 s.", "Together these used 92 vCPU-minutes."]}}